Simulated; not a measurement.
{"formula": "HfTaB3", "space_group": "Cmcm", "property": "relaxed structure and formation energy", "method": {"name": "r²SCAN", "program": "dft", "known_error": "On alloys and other crystals with few anions or none in our tests, it missed measured formation enthalpies by 0.05 eV per atom and volumes by 1.5% on average. Its competing phases and elements may have used any of our builds. Put on one zero, their energies agreed within 0.13 meV per atom in nine of ten, but about one magnetic run in fifty ended in another state."}, "notes": ["A learned potential took the relaxation's first steps, and DFT finished it. No distortion of lower symmetry was looked for, except any that an order of spins or orbitals brings, so the crystal may be unstable against one.", "The values with spin–orbit coupling rest on a further run, with no atom moved. All the others leave it out.", "The hull is built from a list of measured and predicted phases of these elements, in the same method. Most of those were relaxed by a learned potential and then loosely by DFT, which in a few left the potential's cell as it was.", "In our tests the cohesive energies of 22 transition metals missed by 0.4 eV per atom on average, and a compound carries its elements' errors in proportion.", "The states at the Fermi level are averaged over about 0.1 eV.", "A label such as B1 counts that element's sites, in the structure's order.", "The formation energy is relative to hcp Hf, bcc Ta and α-rhombohedral B.", "Our list of phases has no other structure of this formula, so none was compared."], "values": {"formation_energy_eV_per_atom": -0.977, "energy_above_hull_meV_per_atom": 18, "cohesive_energy_eV_per_atom": 7.56, "band_gap_eV": 0.0, "states_at_fermi_level_per_eV_per_atom": 0.14, "unenhanced_sommerfeld_coefficient_mJ_per_K2_per_mol_of_atoms": 0.32, "density_g_per_cm3": 12.51, "volume_Å3_per_atom": 10.4, "magnetic_order": "none", "formation_energy_with_spin_orbit_eV_per_atom": -0.981, "band_gap_with_spin_orbit_eV": 0.0, "states_at_fermi_level_with_spin_orbit_per_eV_per_atom": 0.13, "dimensions_of_bonding": 3, "is_polar": false, "nearest_neighbours_Å": {"B–B": 1.82, "Ta–B": 2.41, "Hf–B": 2.48}, "neighbours": {"Hf": "12 B (8 at 2.48, 2 at 2.49 and 2 at 2.53 Å), 2 Ta at 3.06 Å and 6 Hf (2 at 3.15, 2 at 3.16 and 2 at 3.38 Å)", "Ta": "7 B (2 at 2.41, 4 at 2.42 and 1 at 2.53 Å), 8 Ta (4 at 2.92, 2 at 3.15 and 2 at 3.38 Å) and 2 Hf at 3.06 Å", "B1": "3 B (1 at 1.82 and 2 at 1.85 Å), 2 Ta at 2.41 Å and 4 Hf at 2.48 Å", "B2": "3 B at 1.82 Å and 6 Hf (4 at 2.48 and 2 at 2.49 Å)", "B3": "2 B at 1.85 Å (116° apart), 5 Ta (4 at 2.42 and 1 at 2.53 Å) and 2 Hf at 2.53 Å"}, "lowest_mixture_of_other_formulas": [{"formula": "HfB2", "space_group": "P6/mmm", "share_of_atoms": 0.6, "formation_energy_eV_per_atom": -1.07, "structure_is_from": "the Materials Project"}, {"formula": "TaB", "space_group": "Cmcm", "share_of_atoms": 0.4, "formation_energy_eV_per_atom": -0.884, "structure_is_from": "the Materials Project"}], "energy_above_that_mixture_meV_per_atom": 18}, "structure": {"cell": {"a": 3.38, "b": 19.55, "c": 3.148}, "sites": [["Hf", "4c", 0, 0.07, 0.25], ["Ta", "4c", 0, 0.7958, 0.25], ["B", "4c", 0, 0.3835, 0.25], ["B", "4c", 0, 0.4766, 0.25], ["B", "4c", 0, 0.6665, 0.25]], "relaxed_in": "r²SCAN", "before_relaxation": {"source": "a calculated one from the Alexandria database", "space_group": "Cmcm", "cell": {"a": 3.399, "b": 19.618, "c": 3.155}, "sites": [["Hf", "4c", 0, 0.0699, 0.25], ["Ta", "4c", 0, 0.7959, 0.25], ["B", "4c", 0, 0.3836, 0.25], ["B", "4c", 0, 0.4765, 0.25], ["B", "4c", 0, 0.6664, 0.25]]}}, "notes_on_the_results": {"notes": ["The relaxed crystal is itself among the listed phases, one from Alexandria.", "No lower state came from starting with parallel spins.", "Its electrons could fill whole bands, but these overlap the next by at least 1.39 eV."]}, "run_times": {"relaxation_and_ground_state": ["The learned potential PET-MAD, first guess at the structure, which DFT may not use (10 atoms): 13 s on 4 vCPUs (AMD EPYC).", "r²SCAN single point, 5 runs (10 atoms): from 6 s (324 k-points, light settings) to 13 s (96 k-points, spin-polarised) on 4 vCPUs (AMD EPYC), summing to 51 s.", "r²SCAN relaxation, 2 runs (10 atoms): 9 s (336 k-points, 6 steps) and 13 s (810 k-points, 5 steps) on 16 vCPUs (AMD EPYC).", "r²SCAN single point with band energies (10 atoms, 440 k-points, bands at 345 k-points): 12 s on 16 vCPUs (AMD EPYC).", "r²SCAN single point with density of states (10 atoms, 243 k-points, 1,944-point k-mesh for the density of states): 12 s on 16 vCPUs (AMD EPYC).", "r²SCAN+SOC single point with density of states (10 atoms, 243 k-points, 1,944-point k-mesh for the density of states): 31 s on 16 vCPUs (AMD EPYC).", "Together these used 25 vCPU-minutes."]}}